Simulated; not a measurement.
{"material": "amorphous Ti₀.₉Si₀.₁O₂ on Si₃Ge", "family": "amorphous insulators on silicon, germanium and other cubic channels", "design": {"channel": "Si3Ge", "host": "Ti", "guest": "Si", "share": 0.1, "nitrogen": 0}, "what": "one periodic stack of amorphous Ti₀.₉Si₀.₁O₂ and Si₃Ge(001), with two interfaces", "formula": "Ti36Ge24O96Si68", "method": "A stack is periodic, with two abrupt interfaces on Si₃Ge(001), and has no native oxide, interlayer, hydrogen or fixed charge. The insulator has just enough extra anions to take the electrons of the faces' cut bonds. The channel is an unstrained, ordered cell of eight atoms, and not a random alloy. The insulator was melted and quenched between the faces by the learned potential PET-MAD, with every mass set to 25 u, under restraints that keep the channel whole, its back bonds free of anions, the anions apart and the film unpolarised. Then r²SCAN relaxed it for up to about eight steps at one k-point, with the channel's inner planes held, and lined up the two sides by the potentials at their atoms. The insulator's edges are medians over 6 cells of the glass alone, which PET-MAD quenched and r²SCAN relaxed. They are from PBE0 with 1/ε∞ of exact exchange, in one snapshot of PET-MAD's zero-point and 300 K vibrations. The channel's edges are HSE06's at r²SCAN's lattice, with the valence edge raised as spin–orbit coupling raises r²SCAN's. The code is our DFT code, but for the channel's lattice and spin–orbit shift and the glass's ε∞, which are VASP's.", "check_against_measurements": {"summary": "This method failed its check, against internal photoemission from one group on 12 channels and photoemission from seven groups on silicon. Between channels, a change in the insulator's conduction edge over the channel's valence edge was 0.68 eV off (root mean square), where 0.5 was allowed and predicting no change gives 0.70. A change of insulator was 0.69 eV off for electrons, against 0.64, and 0.87 for holes, against 0.92. Without silica, both were about twice as far off as predicting no change. Against internal photoemission, the conduction edges of insulators other than silica lay 0.5 eV too low on silicon, on average, and 0.5 eV too high on germanium. Barriers for holes were 0.7 eV too high on average, and Al₂O₃'s and HfO₂'s on silicon 0.9 to 2.3 eV too high. Nine of the alloy channels weren't compared, SiGe among them. The channel's gap, which the barrier for electrons subtracts, is unchecked, as are the density, the permittivity and the bonds.", "properties": {}}, "caveats": ["The potential feels no long-range field, and it sets where the ions near the interface end up, and so the interface's dipole. Melting eight pairs again in r²SCAN moved their mean barriers by up to 0.7 eV, and the standard errors leave that out.", "A stack has a gap if r²SCAN gives it over 0.3 eV at its one k-point. The others are averaged in, and the mean is unsound if they are the majority.", "By our own rule, a cell is partly crystallised if its cations' strongest Bragg peak is over half a perfect crystal's. Glassy ones have 0.15 to 0.4 of it, and some lie between.", "The hybrid's gaps of these glasses can miss those of real films by about 2 eV either way. Silica's is 9.9 eV against a measured 8.9 (Afanas'ev and Stesmans, 2000)."], "against_photoemission": "This very pair wasn't compared. In the check's TiO₂ on Si, the barrier for holes is 1.13 eV above one group's measured value. This design may miss by another amount.", "this_stack": {"electron_barrier_ev": 0.156, "hole_barrier_ev": 3.929, "r2scan_gap_at_one_k_point_ev": 0.098}, "mean_of_all_stacks": {"electron_barrier_ev": 0.459, "hole_barrier_ev": 3.626, "percent_with_a_gap": 50.0}, "partly_crystallised": false, "strongest_bragg_peak_of_the_cations": 0.185, "mean_atom_of_the_channel_faces": {"bonds_to_insulator_anions": 2.062, "bonds_to_insulator_cations": 0.0, "bonds_along_the_face": 0.0, "share_with_under_four_bonds": 0.0}, "largest_force_left_ev_angstrom": 0.077, "quench_ps": 14.4, "structure_from_learned_potential": {"lattice_angstrom": [[10.99, 0.0, 0.0], [0.0, 10.99, 0.0], [0.0, 0.0, 30.794]], "sites_fractional": [["Si", 0.012, 0.018, 0.4438], ["Si", 0.2294, 0.2121, 0.4449], ["Si", 0.9824, 0.4763, 0.4434], ["Si", 0.2834, 0.7703, 0.4486], ["Si", 0.4797, 0.9835, 0.4464], ["Si", 0.7737, 0.2762, 0.4449], ["Si", 0.5247, 0.5285, 0.4496], ["Si", 0.7357, 0.7264, 0.442], ["Ge", 0.1285, 0.368, 0.4028], ["Si", 0.3804, 0.1234, 0.4011], ["Ge", 0.1207, 0.8611, 0.406], ["Si", 0.3843, 0.6304, 0.4026], ["Ge", 0.6182, 0.3744, 0.4046], ["Si", 0.872, 0.128, 0.4012], ["Ge", 0.6196, 0.8704, 0.4024], ["Si", 0.8804, 0.6226, 0.4004], ["Si", 0.9998, 0.2486, 0.3563], ["Ge", 0.248, 0.9954, 0.3582], ["Si", 0.0005, 0.7468, 0.3569], ["Ge", 0.253, 0.5025, 0.359], ["Si", 0.4995, 0.2499, 0.3574], ["Ge", 0.747, 0.9999, 0.3577], ["Si", 0.4998, 0.7499, 0.3553], ["Ge", 0.7475, 0.4991, 0.357], ["Si", 0.1236, 0.1264, 0.3123], ["Si", 0.3764, 0.3736, 0.3123], ["Si", 0.1236, 0.6264, 0.3123], ["Si", 0.3764, 0.8736, 0.3123], ["Si", 0.6236, 0.1264, 0.3123], ["Si", 0.8764, 0.3736, 0.3123], ["Si", 0.6236, 0.6264, 0.3123], ["Si", 0.8764, 0.8736, 0.3123], ["Si", 0.9986, 0.0014, 0.2686], ["Si", 0.2514, 0.2486, 0.2686], ["Si", 0.9986, 0.5014, 0.2686], ["Si", 0.2514, 0.7486, 0.2686], ["Si", 0.4986, 0.0014, 0.2686], ["Si", 0.7514, 0.2486, 0.2686], ["Si", 0.4986, 0.5014, 0.2686], ["Si", 0.7514, 0.7486, 0.2686], ["Ge", 0.1236, 0.3736, 0.224], ["Si", 0.3764, 0.1264, 0.224], ["Ge", 0.1236, 0.8736, 0.224], ["Si", 0.3764, 0.6264, 0.224], ["Ge", 0.6236, 0.3736, 0.224], ["Si", 0.8764, 0.1264, 0.224], ["Ge", 0.6236, 0.8736, 0.224], ["Si", 0.8764, 0.6264, 0.224], ["Si", 0.9986, 0.2486, 0.1784], ["Ge", 0.2514, 0.0014, 0.1784], ["Si", 0.9986, 0.7486, 0.1784], ["Ge", 0.2514, 0.5014, 0.1784], ["Si", 0.4986, 0.2486, 0.1784], ["Ge", 0.7514, 0.0014, 0.1784], ["Si", 0.4986, 0.7486, 0.1784], ["Ge", 0.7514, 0.5014, 0.1784], ["Si", 0.1236, 0.1264, 0.1338], ["Si", 0.3764, 0.3736, 0.1338], ["Si", 0.1236, 0.6264, 0.1338], ["Si", 0.3764, 0.8736, 0.1338], ["Si", 0.6236, 0.1264, 0.1338], ["Si", 0.8764, 0.3736, 0.1338], ["Si", 0.6236, 0.6264, 0.1338], ["Si", 0.8764, 0.8736, 0.1338], ["Si", 0.003, 0.9943, 0.0884], ["Si", 0.2474, 0.2523, 0.0898], ["Si", 0.9995, 0.4988, 0.0898], ["Si", 0.2573, 0.7452, 0.087], ["Si", 0.5047, 0.9985, 0.091], ["Si", 0.7552, 0.2427, 0.088], ["Si", 0.5012, 0.5017, 0.0881], ["Si", 0.7468, 0.7522, 0.0927], ["Ge", 0.1082, 0.3636, 0.0422], ["Si", 0.3872, 0.1335, 0.0497], ["Ge", 0.1196, 0.8559, 0.0414], ["Si", 0.3949, 0.6356, 0.0388], ["Ge", 0.6215, 0.3639, 0.0445], ["Si", 0.8762, 0.113, 0.0423], ["Ge", 0.6034, 0.8492, 0.0469], ["Si", 0.873, 0.6301, 0.0506], ["Si", 0.0258, 0.1979, 0.9949], ["Ge", 0.2571, 0.0067, 0.0093], ["Si", 0.9596, 0.7543, 0.997], ["Ge", 0.2546, 0.4911, 0.0032], ["Si", 0.4674, 0.2776, 0.9988], ["Ge", 0.7511, 0.9635, 0.0031], ["Si", 0.5223, 0.6769, 0.9734], ["Ge", 0.7489, 0.5049, 0.0056], ["O", 0.0137, 0.3901, 0.8898], ["Ti", 0.1977, 0.8304, 0.6749], ["O", 0.8764, 0.0554, 0.569], ["Ti", 0.7143, 0.1325, 0.7735], ["O", 0.569, 0.6968, 0.8444], ["O", 0.2408, 0.4239, 0.5358], ["O", 0.3243, 0.8641, 0.6284], ["Ti", 0.0266, 0.162, 0.783], ["Ti", 0.6748, 0.7853, 0.7113], ["Ti", 0.3729, 0.9207, 0.7758], ["O", 0.8079, 0.5537, 0.878], ["O", 0.2312, 0.6697, 0.6715], ["O", 0.4679, 0.3208, 0.8562], ["Ti", 0.3299, 0.2854, 0.5419], ["O", 0.0163, 0.9602, 0.7956], ["Ti", 0.9792, 0.4749, 0.6718], ["Ti", 0.3626, 0.2733, 0.6436], ["Ti", 0.4191, 0.2168, 0.8994], ["O", 0.3365, 0.9868, 0.9578], ["O", 0.283, 0.9008, 0.7189], ["O", 0.9494, 0.8365, 0.5521], ["Ti", 0.2446, 0.5544, 0.6297], ["O", 0.3881, 0.5694, 0.8304], ["O", 0.366, 0.0916, 0.6545], ["Ti", 0.4241, 0.6751, 0.8797], ["Ti", 0.2281, 0.3563, 0.7501], ["O", 0.8451, 0.4493, 0.9633], ["O", 0.2096, 0.5256, 0.7711], ["O", 0.5965, 0.2277, 0.7943], ["O", 0.2493, 0.2128, 0.4968], ["Ti", 0.9227, 0.5114, 0.9166], ["O", 0.3629, 0.8942, 0.4579], ["O", 0.2683, 0.2579, 0.6988], ["O", 0.1205, 0.1153, 0.4386], ["Ti", 0.0849, 0.2418, 0.8941], ["O", 0.9145, 0.498, 0.7983], ["O", 0.5467, 0.8157, 0.9588], ["O", 0.1192, 0.0025, 0.5673], ["O", 0.9966, 0.2078, 0.9433], ["O", 0.2347, 0.8385, 0.8057], ["O", 0.548, 0.0443, 0.4882], ["O", 0.6319, 0.1625, 0.5636], ["Ti", 0.6083, 0.2826, 0.61], ["Si", 0.4986, 0.3356, 0.805], ["O", 0.0547, 0.8442, 0.716], ["O", 0.5141, 0.9055, 0.802], ["Ti", 0.0316, 0.5331, 0.759], ["Ti", 0.4242, 0.6587, 0.533], ["O", 0.8778, 0.3774, 0.4592], ["Ti", 0.5685, 0.9482, 0.9201], ["O", 0.3863, 0.7119, 0.7693], ["O", 0.9332, 0.0733, 0.6785], ["O", 0.3625, 0.3764, 0.9897], ["O", 0.4522, 0.6104, 0.9317], ["O", 0.6503, 0.6069, 0.9776], ["Si", 0.9851, 0.9781, 0.5464], ["O", 0.9498, 0.5959, 0.714], ["O", 0.6776, 0.1256, 0.7147], ["O", 0.6467, 0.9227, 0.5614], ["O", 0.3449, 0.4409, 0.6497], ["O", 0.8337, 0.8494, 0.7213], ["Ti", 0.1676, 0.9803, 0.832], ["Ti", 0.716, 0.592, 0.621], ["Ti", 0.6614, 0.7802, 0.5354], ["O", 0.9953, 0.664, 0.9562], ["O", 0.4749, 0.2641, 0.5092], ["O", 0.7644, 0.6837, 0.5726], ["O", 0.7098, 0.2196, 0.4878], ["O", 0.4049, 0.8426, 0.8932], ["O", 0.8707, 0.1922, 0.7593], ["O", 0.8756, 0.3445, 0.6762], ["O", 0.3862, 0.9907, 0.5665], ["O", 0.086, 0.4179, 0.7156], ["O", 0.8764, 0.5832, 0.633], ["O", 0.6502, 0.6075, 0.4523], ["Ti", 0.8262, 0.1915, 0.687], ["O", 0.3737, 0.3287, 0.7763], ["O", 0.021, 0.6295, 0.8778], ["Ti", 0.738, 0.0245, 0.6004], ["O", 0.2, 0.5252, 0.9487], ["O", 0.4818, 0.0707, 0.8896], ["O", 0.2479, 0.2352, 0.9016], ["O", 0.9819, 0.0034, 0.4946], ["O", 0.5658, 0.4615, 0.7891], ["Si", 0.2877, 0.8927, 0.9215], ["O", 0.2951, 0.6196, 0.5747], ["Ti", 0.9642, 0.8268, 0.7679], ["O", 0.2472, 0.6788, 0.87], ["Ti", 0.5209, 0.6204, 0.7931], ["O", 0.063, 0.1361, 0.8443], ["O", 0.6686, 0.4361, 0.6091], ["O", 0.7423, 0.1736, 0.6341], ["Ti", 0.2563, 0.6617, 0.8048], ["O", 0.6394, 0.7144, 0.7627], ["O", 0.5693, 0.993, 0.6327], ["Ti", 0.1484, 0.6556, 0.9202], ["O", 0.6541, 0.6753, 0.667], ["O", 0.2624, 0.2037, 0.5935], ["O", 0.6761, 0.022, 0.9558], ["O", 0.0289, 0.802, 0.6355], ["O", 0.5043, 0.2383, 0.9502], ["O", 0.1589, 0.0032, 0.6576], ["Ti", 0.9357, 0.9069, 0.6738], ["O", 0.1007, 0.4749, 0.6313], ["Ti", 0.5245, 0.0627, 0.6884], ["Ti", 0.9014, 0.6258, 0.8355], ["O", 0.1219, 0.1081, 0.7406], ["O", 0.5265, 0.2453, 0.6624], ["O", 0.7666, 0.7887, 0.4885], ["O", 0.0503, 0.6193, 0.5652], ["O", 0.8331, 0.7672, 0.8114], ["O", 0.4143, 0.0694, 0.7343], ["O", 0.1871, 0.9506, 0.8892], ["O", 0.5192, 0.7631, 0.5024], ["O", 0.0609, 0.5374, 0.4825], ["O", 0.5209, 0.7224, 0.5804], ["Ti", 0.9447, 0.7169, 0.592], ["O", 0.2212, 0.7832, 0.9477], ["O", 0.2967, 0.0488, 0.8081], ["O", 0.1105, 0.3055, 0.7871], ["O", 0.8678, 0.8613, 0.981], ["O", 0.4546, 0.3163, 0.5898], ["O", 0.8048, 0.9019, 0.6348], ["Ti", 0.2505, 0.0279, 0.6027], ["O", 0.2696, 0.695, 0.4963], ["O", 0.7358, 0.9872, 0.7958], ["O", 0.1464, 0.1159, 0.9937], ["O", 0.4711, 0.5262, 0.5], ["O", 0.5668, 0.9044, 0.7079], ["Si", 0.5876, 0.1714, 0.5126], ["Ti", 0.1657, 0.5702, 0.5274], ["Ti", 0.2544, 0.0797, 0.7045], ["O", 0.6697, 0.8941, 0.8772], ["Ti", 0.6664, 0.8482, 0.8221], ["Ti", 0.4719, 0.8896, 0.5999], ["O", 0.0516, 0.6902, 0.7901]]}, "structure_after_r2scan": {"lattice_angstrom": [[10.99, 0.0, 0.0], [0.0, 10.99, 0.0], [0.0, 0.0, 30.794]], "sites_fractional": [["Si", 0.0113, 0.0224, 0.4435], ["Si", 0.2285, 0.2169, 0.4436], ["Si", 0.9792, 0.4776, 0.4438], ["Si", 0.2824, 0.776, 0.4474], ["Si", 0.4779, 0.9858, 0.4467], ["Si", 0.7741, 0.2778, 0.445], ["Si", 0.523, 0.5327, 0.4494], ["Si", 0.7334, 0.7265, 0.4428], ["Ge", 0.1266, 0.3719, 0.4028], ["Si", 0.3802, 0.1258, 0.4013], ["Ge", 0.1168, 0.8633, 0.4064], ["Si", 0.384, 0.6347, 0.4028], ["Ge", 0.6163, 0.3751, 0.4056], ["Si", 0.8722, 0.1311, 0.4012], ["Ge", 0.6195, 0.8728, 0.4035], ["Si", 0.879, 0.6248, 0.4012], ["Si", 0.0005, 0.2494, 0.356], ["Ge", 0.2479, 0.9962, 0.3583], ["Si", 0.9997, 0.7465, 0.3566], ["Ge", 0.2539, 0.5042, 0.3585], ["Si", 0.4999, 0.2503, 0.3571], ["Ge", 0.7481, 0.0007, 0.3576], ["Si", 0.5016, 0.7519, 0.3552], ["Ge", 0.7471, 0.4997, 0.3574], ["Si", 0.1236, 0.1264, 0.3123], ["Si", 0.3764, 0.3736, 0.3123], ["Si", 0.1236, 0.6264, 0.3123], ["Si", 0.3764, 0.8736, 0.3123], ["Si", 0.6236, 0.1264, 0.3123], ["Si", 0.8764, 0.3736, 0.3123], ["Si", 0.6236, 0.6264, 0.3123], ["Si", 0.8764, 0.8736, 0.3123], ["Si", 0.9986, 0.0014, 0.2686], ["Si", 0.2514, 0.2486, 0.2686], ["Si", 0.9986, 0.5014, 0.2686], ["Si", 0.2514, 0.7486, 0.2686], ["Si", 0.4986, 0.0014, 0.2686], ["Si", 0.7514, 0.2486, 0.2686], ["Si", 0.4986, 0.5014, 0.2686], ["Si", 0.7514, 0.7486, 0.2686], ["Ge", 0.1236, 0.3736, 0.224], ["Si", 0.3764, 0.1264, 0.224], ["Ge", 0.1236, 0.8736, 0.224], ["Si", 0.3764, 0.6264, 0.224], ["Ge", 0.6236, 0.3736, 0.224], ["Si", 0.8764, 0.1264, 0.224], ["Ge", 0.6236, 0.8736, 0.224], ["Si", 0.8764, 0.6264, 0.224], ["Si", 0.9986, 0.2486, 0.1784], ["Ge", 0.2514, 0.0014, 0.1784], ["Si", 0.9986, 0.7486, 0.1784], ["Ge", 0.2514, 0.5014, 0.1784], ["Si", 0.4986, 0.2486, 0.1784], ["Ge", 0.7514, 0.0014, 0.1784], ["Si", 0.4986, 0.7486, 0.1784], ["Ge", 0.7514, 0.5014, 0.1784], ["Si", 0.1236, 0.1264, 0.1338], ["Si", 0.3764, 0.3736, 0.1338], ["Si", 0.1236, 0.6264, 0.1338], ["Si", 0.3764, 0.8736, 0.1338], ["Si", 0.6236, 0.1264, 0.1338], ["Si", 0.8764, 0.3736, 0.1338], ["Si", 0.6236, 0.6264, 0.1338], ["Si", 0.8764, 0.8736, 0.1338], ["Si", 0.0002, 0.9961, 0.0887], ["Si", 0.2455, 0.2538, 0.0901], ["Si", 0.9977, 0.4998, 0.0904], ["Si", 0.2548, 0.7477, 0.0873], ["Si", 0.5037, 0.0004, 0.0913], ["Si", 0.7525, 0.2452, 0.0886], ["Si", 0.4995, 0.5033, 0.0884], ["Si", 0.7441, 0.7554, 0.0934], ["Ge", 0.1058, 0.3671, 0.0423], ["Si", 0.3852, 0.1347, 0.05], ["Ge", 0.1163, 0.8581, 0.0414], ["Si", 0.3924, 0.6394, 0.0396], ["Ge", 0.6194, 0.366, 0.0445], ["Si", 0.8713, 0.1152, 0.0428], ["Ge", 0.5982, 0.849, 0.0471], ["Si", 0.87, 0.632, 0.0522], ["Si", 0.0215, 0.203, 0.9976], ["Ge", 0.2512, 0.0117, 0.0105], ["Si", 0.954, 0.7564, 0.9992], ["Ge", 0.2529, 0.4952, 0.0055], ["Si", 0.4633, 0.2807, 0.0003], ["Ge", 0.7468, 0.9646, 0.0053], ["Si", 0.5152, 0.6827, 0.9756], ["Ge", 0.7422, 0.5129, 0.0077], ["O", 0.0108, 0.4023, 0.8931], ["Ti", 0.1883, 0.8405, 0.6735], ["O", 0.8758, 0.0631, 0.5697], ["Ti", 0.6996, 0.1421, 0.7738], ["O", 0.5633, 0.7032, 0.8439], ["O", 0.2399, 0.4356, 0.5379], ["O", 0.3168, 0.8773, 0.6277], ["Ti", 0.0126, 0.1867, 0.7865], ["Ti", 0.6679, 0.7893, 0.7122], ["Ti", 0.361, 0.9254, 0.776], ["O", 0.7981, 0.5704, 0.8817], ["O", 0.2294, 0.6823, 0.6706], ["O", 0.4568, 0.3291, 0.8569], ["Ti", 0.3329, 0.2972, 0.5402], ["O", 0.0124, 0.973, 0.7933], ["Ti", 0.9819, 0.4817, 0.6741], ["Ti", 0.3649, 0.286, 0.6408], ["Ti", 0.4123, 0.2253, 0.9011], ["O", 0.3285, 0.9935, 0.9581], ["O", 0.2698, 0.9139, 0.7193], ["O", 0.9469, 0.8439, 0.5533], ["Ti", 0.2428, 0.5655, 0.6286], ["O", 0.3822, 0.5782, 0.8323], ["O", 0.3648, 0.0999, 0.6538], ["Ti", 0.42, 0.6852, 0.8808], ["Ti", 0.2069, 0.3335, 0.7488], ["O", 0.837, 0.4566, 0.9646], ["O", 0.1951, 0.5291, 0.7793], ["O", 0.577, 0.2329, 0.7937], ["O", 0.2515, 0.2307, 0.4955], ["Ti", 0.9148, 0.5224, 0.9194], ["O", 0.361, 0.8983, 0.4601], ["O", 0.2702, 0.2676, 0.6951], ["O", 0.1254, 0.1134, 0.4435], ["Ti", 0.0783, 0.2534, 0.8971], ["O", 0.896, 0.5125, 0.8022], ["O", 0.5368, 0.8207, 0.9582], ["O", 0.1163, 0.0114, 0.5664], ["O", 0.9903, 0.2178, 0.9458], ["O", 0.2248, 0.8465, 0.8073], ["O", 0.5456, 0.0463, 0.4892], ["O", 0.6309, 0.1661, 0.5636], ["Ti", 0.6104, 0.2885, 0.6094], ["Si", 0.4782, 0.3399, 0.805], ["O", 0.0472, 0.85, 0.7161], ["O", 0.5012, 0.9086, 0.8023], ["Ti", 0.0249, 0.526, 0.7653], ["Ti", 0.4191, 0.6641, 0.5314], ["O", 0.876, 0.3794, 0.461], ["Ti", 0.5593, 0.9557, 0.9222], ["O", 0.3743, 0.7158, 0.7694], ["O", 0.9296, 0.0775, 0.6851], ["O", 0.3593, 0.3803, 0.9909], ["O", 0.4466, 0.6181, 0.9323], ["O", 0.6446, 0.6147, 0.979], ["Si", 0.982, 0.9849, 0.5455], ["O", 0.9469, 0.591, 0.7181], ["O", 0.6706, 0.1331, 0.7143], ["O", 0.6484, 0.9286, 0.5609], ["O", 0.3462, 0.4523, 0.6473], ["O", 0.8262, 0.8518, 0.7227], ["Ti", 0.1592, 0.9905, 0.8311], ["Ti", 0.7201, 0.5961, 0.6234], ["Ti", 0.6605, 0.7842, 0.5358], ["O", 0.9887, 0.6661, 0.9577], ["O", 0.4787, 0.2697, 0.5088], ["O", 0.7622, 0.69, 0.5756], ["O", 0.713, 0.2187, 0.4883], ["O", 0.3935, 0.8514, 0.8933], ["O", 0.8559, 0.2022, 0.7616], ["O", 0.8799, 0.3486, 0.6797], ["O", 0.3827, 0.0011, 0.5656], ["O", 0.0974, 0.4274, 0.7154], ["O", 0.8797, 0.594, 0.6362], ["O", 0.6507, 0.6071, 0.4556], ["Ti", 0.8218, 0.1978, 0.6882], ["O", 0.3486, 0.3233, 0.7792], ["O", 0.0144, 0.6388, 0.8787], ["Ti", 0.7358, 0.0321, 0.599], ["O", 0.1978, 0.533, 0.9508], ["O", 0.4708, 0.0785, 0.8909], ["O", 0.2404, 0.2442, 0.9043], ["O", 0.9736, 0.007, 0.4941], ["O", 0.5414, 0.465, 0.7865], ["Si", 0.2766, 0.903, 0.921], ["O", 0.2927, 0.6327, 0.5748], ["Ti", 0.9587, 0.8329, 0.7689], ["O", 0.2411, 0.6846, 0.8715], ["Ti", 0.5078, 0.6264, 0.7927], ["O", 0.0548, 0.153, 0.8445], ["O", 0.6759, 0.4397, 0.6116], ["O", 0.7429, 0.179, 0.6348], ["Ti", 0.2463, 0.6662, 0.8071], ["O", 0.6311, 0.7208, 0.7632], ["O", 0.5647, 0.9979, 0.6318], ["Ti", 0.1428, 0.6604, 0.9216], ["O", 0.6512, 0.6776, 0.6683], ["O", 0.2648, 0.2153, 0.5924], ["O", 0.6686, 0.0245, 0.9577], ["O", 0.0266, 0.8133, 0.6369], ["O", 0.5011, 0.244, 0.9511], ["O", 0.1557, 0.02, 0.6579], ["Ti", 0.9254, 0.9126, 0.6755], ["O", 0.1007, 0.4842, 0.6322], ["Ti", 0.5215, 0.0678, 0.6874], ["Ti", 0.8901, 0.6402, 0.8387], ["O", 0.1406, 0.1628, 0.7474], ["O", 0.5263, 0.2525, 0.6609], ["O", 0.7655, 0.7889, 0.4898], ["O", 0.0511, 0.6289, 0.5675], ["O", 0.8253, 0.783, 0.8131], ["O", 0.4108, 0.0764, 0.7328], ["O", 0.1771, 0.9645, 0.8888], ["O", 0.5193, 0.7667, 0.5024], ["O", 0.0545, 0.5387, 0.4844], ["O", 0.514, 0.7344, 0.5801], ["Ti", 0.9435, 0.7251, 0.5931], ["O", 0.2076, 0.7944, 0.9471], ["O", 0.2903, 0.0559, 0.8078], ["O", 0.0613, 0.3408, 0.7885], ["O", 0.8617, 0.8618, 0.9823], ["O", 0.4591, 0.3281, 0.5885], ["O", 0.8003, 0.9099, 0.6355], ["Ti", 0.2483, 0.0393, 0.6011], ["O", 0.2658, 0.7007, 0.4958], ["O", 0.7199, 0.9976, 0.796], ["O", 0.1401, 0.1185, 0.9938], ["O", 0.4664, 0.5293, 0.5001], ["O", 0.5612, 0.9099, 0.7073], ["Si", 0.5887, 0.1739, 0.5119], ["Ti", 0.1618, 0.5781, 0.5269], ["Ti", 0.2541, 0.091, 0.7022], ["O", 0.6588, 0.9023, 0.8777], ["Ti", 0.6565, 0.8556, 0.8232], ["Ti", 0.466, 0.8962, 0.5988], ["O", 0.0401, 0.6975, 0.7916]]}, "definitions": "The barrier for holes is the channel's valence edge less the insulator's, and that for electrons is the insulator's conduction edge less the channel's. By our own rule, the glass's valence edge passes over one filled level for every 20 anions, which in oxides usually puts it 0.2 to 0.7 eV under the highest, and with nitrogen can put it further. Its conduction edge passes over up to as many empty levels that are spread over fewer than ten atoms.", "run_times": ["r²SCAN and HSE06 on the channel's crystal in our DFT code (8 atoms): 120 s on 16 vCPUs (Intel Xeon).", "melt, quench and vibrations of the glass with PET-MAD, 6 runs (108 atoms): 3,238 to 3,544 s each on 4 vCPUs (AMD EPYC).", "r²SCAN relaxation of the glass in our DFT code, 6 runs (108 atoms): 211 to 749 s each on 16 vCPUs (AMD EPYC, Intel Xeon).", "levels of the glass in our DFT code, once with HSE06 and twice with dielectric-dependent PBE0, 6 runs (108 atoms): 334 to 877 s each on 16 vCPUs (AMD EPYC, Intel Xeon).", "melt and quench of the insulator on the channel with PET-MAD, 10 runs (224 atoms): 777 to 1,998 s each on 16 vCPUs (AMD EPYC, Intel Xeon).", "r²SCAN relaxation of the stack in our DFT code, 10 runs (224 atoms): 154 to 647 s each on 16 vCPUs (AMD EPYC, Intel Xeon)."]}